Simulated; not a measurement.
{"formula": "K3YV2O8", "space_group": "P-3m1", "property": "infrared spectrum", "method": {"name": "r²SCAN, from the harmonic vibrations at Γ and the Born charges", "program": "dft", "known_error": "In our tests of r²SCAN on 200 measured infrared and Raman lines of 41 crystals, half of the frequencies were within 1.6% and nine in ten within 7%, soft ones worst, but no intensity was compared with a measurement."}, "notes": ["By symmetry, the optical modes are 5A1g + 6Eg, seen in Raman spectra alone; 6A2u + 7Eu, seen in infrared spectra alone; and A1u + A2g, seen in neither.", "Only a few kinds of bond are examined in naming a mode's motion, so it may also stretch others.", "The lines are at their harmonic, transverse frequencies. Stability away from Γ wasn't calculated. Intensities are areas, averaged over directions and for a mole of the formula as it's written. A relative one has the largest as 100, and is null where symmetry forbids the line. Brackets give the direction of the field that is absorbed. Only the main shares of the kinetic energy are given.", "The remaining notes are on the crystal's structure and ground state.", "A real form can lie above another if it is made at high pressure or temperature. DFT can also misrank two forms, as r²SCAN puts rutile above anatase, and hcp Co above bcc.", "In a chromate or an alkali metal's vanadate, the gap in r²SCAN can be too wide, as four were by 15 to 23% in our tests."], "caution": "Some of these results are doubtful; see the notes after them.", "structure": {"cell": {"a": 5.919, "c": 7.523}, "sites": [["K", "1a", 0, 0, 0], ["K", "2d", "1/3", "2/3", 0.3178], ["Y", "1b", 0, 0, 0.5], ["V", "2d", "1/3", "2/3", 0.7608], ["O", "2d", "1/3", "2/3", 0.9794], ["O", "6i", 0.1751, 0.8249, 0.679]], "relaxed_in": "r²SCAN", "starting_structure": "a measured one from the Crystallography Open Database"}, "values": {"infrared_active_lines": 13, "strongest_line_cm-1": 760, "its_intensity_km_per_mol": 6150, "total_intensity_km_per_mol": 11215, "highest_polar_longitudinal_frequency_cm-1": 1011, "lines": [{"frequency_cm-1": 27, "symmetry": "Eu (⊥ c)", "relative_intensity": 1, "raman_active": false, "kinetic_energy": "K 72%, O 24%"}, {"frequency_cm-1": 32, "symmetry": "Eg", "relative_intensity": null, "raman_active": true, "kinetic_energy": "O 83%", "motion": "turns VO₄ groups"}, {"frequency_cm-1": 76, "symmetry": "A2g", "relative_intensity": null, "raman_active": false, "kinetic_energy": "O 100%", "motion": "turns VO₄ groups"}, {"frequency_cm-1": 100, "symmetry": "Eu (⊥ c)", "relative_intensity": 0, "raman_active": false, "kinetic_energy": "O 81%, K 18%", "motion": "turns VO₄ groups"}, {"frequency_cm-1": 119, "symmetry": "A2u (∥ c)", "relative_intensity": 1, "raman_active": false, "kinetic_energy": "K 90%"}, {"frequency_cm-1": 120, "symmetry": "A1u", "relative_intensity": null, "raman_active": false, "kinetic_energy": "O 100%", "motion": "turns VO₄ groups"}, {"frequency_cm-1": 123, "symmetry": "Eg", "relative_intensity": null, "raman_active": true, "kinetic_energy": "K 87%"}, {"frequency_cm-1": 129, "symmetry": "A1g", "relative_intensity": null, "raman_active": true, "kinetic_energy": "K 81%"}, {"frequency_cm-1": 129, "symmetry": "Eu (⊥ c)", "relative_intensity": 5, "raman_active": false, "kinetic_energy": "K 80%"}, {"frequency_cm-1": 158, "symmetry": "A2u (∥ c)", "relative_intensity": 1, "raman_active": false, "kinetic_energy": "K 73%, Y 17%"}, {"frequency_cm-1": 161, "symmetry": "Eg", "relative_intensity": null, "raman_active": true, "kinetic_energy": "O 69%, V 25%", "motion": "shifts VO₄ groups"}, {"frequency_cm-1": 209, "symmetry": "Eu (⊥ c)", "relative_intensity": 16, "raman_active": false, "kinetic_energy": "Y 71%, O 23%"}, {"frequency_cm-1": 214, "symmetry": "A1g", "relative_intensity": null, "raman_active": true, "kinetic_energy": "O 44%, V 40%, K 16%", "motion": "shifts VO₄ groups"}, {"frequency_cm-1": 257, "symmetry": "A2u (∥ c)", "relative_intensity": 7, "raman_active": false, "kinetic_energy": "Y 60%, V 17%"}, {"frequency_cm-1": 310, "symmetry": "Eu (⊥ c)", "relative_intensity": 4, "raman_active": false, "kinetic_energy": "O 98%", "motion": "bends VO₄ groups"}, {"frequency_cm-1": 334, "symmetry": "Eg", "relative_intensity": null, "raman_active": true, "kinetic_energy": "O 100%", "motion": "bends VO₄ groups"}, {"frequency_cm-1": 370, "symmetry": "A2u (∥ c)", "relative_intensity": 2, "raman_active": false, "kinetic_energy": "O 75%, V 21%", "motion": "bends VO₄ groups"}, {"frequency_cm-1": 377, "symmetry": "A1g", "relative_intensity": null, "raman_active": true, "kinetic_energy": "O 82%, V 15%", "motion": "bends VO₄ groups"}, {"frequency_cm-1": 379, "symmetry": "Eu (⊥ c)", "relative_intensity": 0, "raman_active": false, "kinetic_energy": "O 66%, V 31%", "motion": "bends VO₄ groups"}, {"frequency_cm-1": 386, "symmetry": "Eg", "relative_intensity": null, "raman_active": true, "kinetic_energy": "O 68%, V 32%", "motion": "bends VO₄ groups"}, {"frequency_cm-1": 760, "symmetry": "Eu (⊥ c)", "relative_intensity": 100, "raman_active": false, "kinetic_energy": "O 66%, V 34%", "motion": "stretches V–O antisymmetrically"}, {"frequency_cm-1": 763, "symmetry": "Eg", "relative_intensity": null, "raman_active": true, "kinetic_energy": "O 68%, V 32%", "motion": "stretches V–O antisymmetrically"}, {"frequency_cm-1": 839, "symmetry": "A2u (∥ c)", "relative_intensity": 27, "raman_active": false, "kinetic_energy": "O 86%", "motion": "stretches V–O"}, {"frequency_cm-1": 905, "symmetry": "A1g", "relative_intensity": null, "raman_active": true, "kinetic_energy": "O 98%", "motion": "stretches V–O symmetrically"}, {"frequency_cm-1": 952, "symmetry": "A2u (∥ c)", "relative_intensity": 15, "raman_active": false, "kinetic_energy": "O 81%, V 18%", "motion": "stretches V–O"}, {"frequency_cm-1": 965, "symmetry": "A1g", "relative_intensity": null, "raman_active": true, "kinetic_energy": "O 70%, V 30%", "motion": "stretches V–O antisymmetrically"}]}, "ground_state": {"method": "r²SCAN", "program": "dft", "energy_above_hull_meV_per_atom": 6, "magnetic_order": "none"}, "notes_on_the_results": {"notes": ["The Born charges, as means over directions and each element's atoms, are 1.20 for K, 4.86 for Y, 3.58 for V and −1.95 for O. A line's dipole needn't follow from the mean Born charges, since their principal values run from −4.21 to −0.70 for O.", "The polar mode at 27 cm⁻¹ is so soft that a small error in the forces would move it far.", "The remaining notes are on the crystal's structure and ground state.", "The crystal lies 6 meV per atom above another structure of this formula, one built by analogy with a form of K₃NdV₂O₈, in space group P2_1/m."]}, "run_times": {"this_property": ["r²SCAN DFPT Γ-point phonons, permittivity and Born charges with their ground state (14 atoms, 48 k-points, further k-points of its own for the field's response): 22 s on 16 vCPUs (AMD EPYC)."]}}